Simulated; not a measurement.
{"formula": "Y2AlGe6", "space_group": "C2/m", "property": "relaxed structure and formation energy", "method": {"name": "r²SCAN", "program": "dft", "known_error": "On alloys and other crystals with few anions or none in our tests, it missed measured formation enthalpies by 0.05 eV per atom and volumes by 1.5% on average. Its competing phases and elements may have used any of our builds. Put on one zero, their energies agreed within 0.13 meV per atom in nine of ten, but about one magnetic run in fifty ended in another state."}, "notes": ["A learned potential took the relaxation's first steps, and DFT finished it. No distortion of lower symmetry was looked for, except any that an order of spins or orbitals brings, so the crystal may be unstable against one.", "The hull is built from a list of measured and predicted phases of these elements, in the same method. Most of those were relaxed by a learned potential and then loosely by DFT, which in a few left the potential's cell as it was.", "In our tests the cohesive energies of 22 transition metals missed by 0.4 eV per atom on average, and a compound carries its elements' errors in proportion.", "The states at the Fermi level are averaged over about 0.1 eV.", "A label such as Ge1 counts that element's sites, in the structure's order.", "The formation energy is relative to hcp Y (ferromagnetic in r²SCAN, unlike the real metal; the moments lower that metal by about 40 meV per Y atom), fcc Al and diamond Ge.", "Our list of phases has no other structure of this formula, so none was compared."], "values": {"formation_energy_eV_per_atom": -0.43, "energy_above_hull_meV_per_atom": 50, "cohesive_energy_eV_per_atom": 4.33, "band_gap_eV": 0.0, "states_at_fermi_level_per_eV_per_atom": 0.26, "unenhanced_sommerfeld_coefficient_mJ_per_K2_per_mol_of_atoms": 0.61, "density_g_per_cm3": 5.84, "volume_Å3_per_atom": 20.23, "magnetic_order": "none", "dimensions_of_bonding": 3, "is_polar": false, "nearest_neighbours_Å": {"Ge–Ge": 2.48, "Al–Ge": 2.49, "Y–Ge": 3.06}, "neighbours": {"Y": "10 Ge at 3.06 to 3.35 Å and 2 Al at 3.29 and 3.31 Å", "Al": "5 Ge (1 at 2.49, 2 at 2.55 and 2 at 2.59 Å) and 4 Y (2 at 3.29 and 2 at 3.31 Å)", "Ge1, Ge4 and Ge5": "3 Ge at 2.48 to 2.53 Å, 1 Al at 2.55 to 2.59 Å and 2 Y at 3.09 to 3.14 Å", "Ge2": "1 Al at 2.49 Å, 2 Ge at 2.49 and 2.62 Å and 6 Y (2 at 3.09, 2 at 3.10 and 2 at 3.23 Å)", "Ge3": "2 Ge at 2.56 and 2.62 Å (101° apart) and 6 Y (2 at 3.06, 2 at 3.09 and 2 at 3.35 Å)"}, "shortest_distances_of_other_pairs_Å": {"Y–Y": 3.84}, "lowest_mixture_of_other_formulas": [{"formula": "Y3Al2Ge4", "space_group": "C2/m", "share_of_atoms": 0.5, "formation_energy_eV_per_atom": -0.73, "structure_is_from": "Alexandria"}, {"formula": "Ge", "share_of_atoms": 0.352}, {"formula": "Y3Ge5", "space_group": "Fdd2", "share_of_atoms": 0.148, "formation_energy_eV_per_atom": -0.774, "structure_is_from": "the Materials Project"}], "energy_above_that_mixture_meV_per_atom": 50}, "structure": {"cell": {"a": 8.318, "b": 8.54, "c": 10.489, "beta": 102.16}, "sites": [["Y", "8j", 0.0907, 0.2472, 0.3382], ["Al", "4i", 0.1967, 0, 0.8004], ["Ge", "4i", 0.0711, 0, 0.1172], ["Ge", "4i", 0.1468, 0, 0.5582], ["Ge", "4i", 0.3666, 0, 0.4128], ["Ge", "4i", 0.4927, 0, 0.1178], ["Ge", "8j", 0.2172, 0.2868, 0.8828]], "relaxed_in": "r²SCAN", "before_relaxation": {"source": "a guess, made by putting other elements into another crystal's structure, and relaxing or resizing it with learned potentials", "space_group": "C2/m", "cell": {"a": 8.316, "b": 8.533, "c": 10.528, "beta": 101.65}, "sites": [["Y", "8j", 0.0864, 0.2492, 0.3417], ["Al", "4i", 0.1984, 0, 0.799], ["Ge", "4i", 0.0704, 0, 0.1179], ["Ge", "4i", 0.1477, 0, 0.5591], ["Ge", "4i", 0.3622, 0, 0.416], ["Ge", "4i", 0.4899, 0, 0.1181], ["Ge", "8j", 0.22, 0.2862, 0.8827]]}}, "notes_on_the_results": {"notes": ["The relaxed crystal is itself among the listed phases, one built by analogy with a form of Gd₂AlGe₆.", "No moments survive from a start with parallel spins.", "Its electrons could fill whole bands, but these overlap the next by at least 1.25 eV."]}, "run_times": {"relaxation_and_ground_state": ["The learned potential PET-MAD, first guess at the structure, which DFT may not use (18 atoms): 13 s on 4 vCPUs (Intel Xeon).", "r²SCAN single point (18 atoms, 30 k-points, spin-polarised): 39 s on 4 vCPUs (Intel Xeon).", "r²SCAN single point, 3 runs (18 atoms): from 6 s (96 k-points, light settings) to 29 s (240 k-points) on 16 vCPUs, summing to 49 s.", "r²SCAN relaxation (18 atoms, 120 k-points, 8 steps): 30 s on 16 vCPUs (Intel Xeon).", "r²SCAN single point with band energies (18 atoms, 120 k-points, bands at 202 k-points): 45 s on 16 vCPUs (Intel Xeon).", "Together these used 37 vCPU-minutes."]}}